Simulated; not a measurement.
{"formula": "Nb2AlC", "space_group": "P6_3/mmc", "property": "the elastic constants, and the bulk, shear and Young's moduli", "method": {"name": "small strains, starting from the crystal as relaxed in vdW-DF-cx", "program": "VASP 6.6.1", "run_in": "vdW-DF-cx", "as_run": ["VASP strained the relaxed crystal, in vdW-DF-cx."], "in_general": "The cell is strained slightly along each independent direction, its atoms are relaxed, and the elastic constants are read from the stresses, in the ground state's own method and magnetic order. The moduli are Hill's means for a dense polycrystal at 0 K. They say how a perfect crystal gives at first, and nothing of when it yields or breaks. Our DFT code, VASP or ABINIT gives the forces and stresses, and our own scripts fit the constants to them. Outside our DFT code they also relax the atoms, and they correct VASP's stress for its cutoff."}, "notes": ["VASP strained the relaxed crystal, in vdW-DF-cx."], "structure": {"cell": {"a": 3.095, "c": 13.89}, "sites": [["Nb", "4f", "1/3", "2/3", 0.5894], ["Al", "2c", "1/3", "2/3", 0.25], ["C", "2a", 0, 0, 0]], "relaxed_in": "vdW-DF-cx", "starting_structure": "a calculated one from the Materials Project"}, "values": {"bulk_modulus_in_GPa": 184, "shear_modulus_in_GPa": 120, "Young's_modulus_in_GPa": 295}, "notes_on_the_results": {"notes": ["Elastic constants in GPa (atoms relaxed under strains of about 2%, x along a and y in the plane of a and b): C₁₁ = 327, C₁₂ = 99.3, C₁₃ = 125, C₃₃ = 305, C₄₄ = 146.", "A polycrystal, by Hill's mean: bulk modulus 184 GPa, shear modulus 120 GPa, Young's modulus 295 GPa, Poisson's ratio 0.23."]}, "run_times": {"this_calculation": ["The learned potential PET-OMat, finite-difference Hessian to precondition DFT's relaxation, 4 runs (8 atoms): 9 to 10 s each on 4 vCPUs (AMD EPYC), summing to 38 s.", "VASP, vdW-DF-cx relaxation in a fixed cell for the elastic constants, 4 runs (8 atoms, 2,420 k-points): from 4.7 min to 27 min (both of those: 3 steps) on 16 vCPUs, summing to 57 min.", "Together these used 15 vCPU-hours."]}}